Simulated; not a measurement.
{"formula": "In4As3S", "space_group": "I-42m", "property": "Bader charges", "method": {"name": "r²SCAN+rVV10, with Bader's analysis of the density", "program": "our DFT code", "known_error": "In our tests on over 100 crystals, our DFT code's and VASP's mean charges of an element differed by 0.01 e in the median, and by about 0.3 e at most, in perchlorates, where our DFT code's match a calculation with all the electrons."}, "notes": ["A Bader charge is not an oxidation state: in a salt it's usually smaller, and in an alloy it also counts how the atoms share the space.", "Our own script averages the atoms' charges, and gives any maximum of the density on a bond between two like atoms of a non-metal or metalloid to those atoms.", "Electrons between the atoms, as in an electride, count as an atom's unless the density has a maximum there."], "structure": {"cell": {"a": 6.129, "c": 12.191}, "sites": [["In", "8i", 0.2497, 0.2497, 0.375], ["As", "2a", 0, 0, 0], ["As", "4d", 0, 0.5, 0.25], ["S", "2b", 0, 0, 0.5]], "relaxed_in": "r²SCAN+rVV10", "starting_structure": "a calculated one from the Alexandria database"}, "values": {"mean_charges_e": {"In": 0.85, "As": -0.81, "S": -0.97}, "mean_basin_volumes_Å3": {"In": 24.4, "As": 33.5, "S": 31.0}}, "ground_state": {"method": "r²SCAN+rVV10", "program": "our DFT code", "energy_above_hull_meV_per_atom": 112, "magnetic_order": "none"}, "run_times": {"this_property": ["Our DFT code, r²SCAN+rVV10 single point with Bader charges (8 atoms, 392 k-points): 35 s on 4 vCPUs (AMD EPYC)."]}}